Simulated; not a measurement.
{"formula": "Ba2YTaO6", "space_group": "Fm-3m", "property": "point defect", "of": {"defect": "Ta on Y's site"}, "method": {"name": "HSE06 supercell at one k-point, with the atoms held where r²SCAN left them after a search in PBEsol, and corrected for its size", "program": "VASP 6.6.1, with our DFT code for the band gap and the permittivities, and pydefect 0.10.1 for the correction"}, "notes": ["Where Ta has a partly filled d or f shell, its levels are less sure, since its structures and spins come from semilocal functionals, and a hybrid too can misplace such a shell.", "Each charge's spin was chosen at a k-point that splits degenerate levels, and in PBEsol unless another came close there, so a higher one may be the true one. Only the nearest neighbours are listed, so longer bonds may be left out.", "In such a compound of Ta, HSE06's gap may be too wide as well as too narrow, and the levels' depths err with it.", "The remaining notes are on the crystal's structure and ground state.", "In a wide-gap oxide of Ti, V, Nb, Ta, Mo or W, the gap in r²SCAN is typically 0 to 15% below the measured edge of absorption, by our tests."], "caution": "Some of these results are doubtful; see the notes after them.", "structure": {"cell": {"a": 8.458}, "sites": [["Ba", "8c", 0.25, 0.25, 0.25], ["Y", "4a", 0, 0, 0], ["Ta", "4b", 0.5, 0.5, 0.5], ["O", "24e", 0.2643, 0, 0]], "relaxed_in": "r²SCAN", "starting_structure": "a calculated one from the Materials Project"}, "values": {"host_band_gap_eV": 4.96, "stable_charges": null, "transition_levels": [{"charges": "+2/-1", "above_valence_band_eV": null, "below_conduction_band_eV": null}]}, "ground_state": {"method": "r²SCAN", "program": "our DFT code", "energy_above_hull_meV_per_atom": 0, "magnetic_order": "none"}, "notes_on_the_results": {"notes": ["The perfect crystal gains by a distortion that a defect or a carrier set off in another calculation, so it is probably unstable at 0 K, and these numbers are for the undistorted form.", "Charges from +2 to −4 were calculated, in a supercell of 60 atoms whose images lie 10.4 Å apart. There, at one mean-value k-point, away from Γ, VASP relaxed 24 defect structures with PBEsol, and then, with r²SCAN, the best at each charge that the defect held. A relaxation stops, often at its first step in the second functional, once it is predicted to gain under 4 meV more in the first or 8 meV in the second, and that gain is counted. One that runs out of steps may have up to 50 meV left. The size correction (after Kumagai and Oba) uses a static permittivity of 44.", "VASP then ran HSE06 on five of the defect's structures and on the perfect cell, with the atoms held. Those are the states that were stable in r²SCAN or might become so, with any other spin that lay lowest in PBEsol but that neither of the two could hold, and the hybrid hasn't tested any other charge. The valence-band top is the perfect cell's highest level, moved by r²SCAN's step from its k-point to the true top, and the gap of 5.0 eV is HSE06's by our DFT code. These values leave out spin–orbit coupling, which narrows the ground state's gap by 0.07 eV.", "As the Fermi level rises through the gap, the defect's charge seems to go from +2 to −1. (+2/−1) isn't settled: at a charge of +1, the study in r²SCAN, with self-interaction taken out, traps its electron, and the hybrid binds it less than that study does, and by under 0.6 eV if at all, on a structure from that study. Whatever that state's energy, the charges +2 and 0 cross 4.84 eV above the valence-band top and 0.12 eV below the conduction-band bottom. The charge of −1 may not be stable at all, since the state at a charge of +1 may lie lower.", "Counting from the valence-band top, the study from r²SCAN's energies, in the same gap, has (+2/+1) at 4.60 eV; (+1/−1) at 4.79 eV. That study's energy at a charge of +1 isn't plain r²SCAN's, whose self-interaction tends to spread a carrier. The trapped electron's energy is taken from its orbital, as calculated in the same structure without that carrier.", "At a charge of +2, it has 6 O at 2.03 Å, where Y had 6 O at 2.24 Å. At a charge of −1, with three unpaired electrons and 47% of the atoms' spin on one Ta, it has 6 O at 2.12 Å, where Y had 6 O at 2.24 Å.", "With self-interaction taken out, the study in r²SCAN traps an electron 0.37 eV from the conduction-band bottom, at a charge of +1. Methods can differ by half an eV or more on such a carrier, even on one structure.", "These further numbers aren't settled. A state at a charge of +1 isn't counted, since a carrier is bound less than in r²SCAN with its self-interaction taken out. If it is counted, then by HSE06's own states, at +2, +1, 0 and −1, (+2/−1) lies 0.15 eV below the conduction-band bottom, and the metastable (+2/+1) lies 0.13 eV below the conduction-band bottom.", "Another form of this crystal is 1 meV per atom lower, so this one may be unstable to a distortion that this supercell can't hold."], "on_the_method": {"known_error": "This sort of defect wasn't checked systematically, but donors' levels deeper than 0.1 eV were 0.3 eV from measured ones on average, and anion vacancies' 0.5 eV."}}, "run_times": {"this_property": ["Our DFT code, HSE06 single point (10 atoms, 4×4×4 k-mesh): 15 s on 16 vCPUs (AMD EPYC).", "Our DFT code, r²SCAN single point with band energies (10 atoms, 5×5×5 k-mesh, bands at 4 k-points): 6 s on 4 vCPUs (AMD EPYC).", "Our DFT code, r²SCAN DFPT Γ-point phonons, permittivity and Born charges with their ground state (10 atoms, 4×4×4 k-mesh, further k-points of its own for the field's response): 40 s on 4 vCPUs (Intel Xeon).", "pydefect, finite-size charge corrections, 33 runs: 2 to 3 s each on 4 vCPUs, summing to 75 s.", "Its runs, timed or not, include those on the perfect crystal, and the semilocal search for the defect's structures."]}}